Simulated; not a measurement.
{"material": "β-In₀.₂₅Ga₁.₇₅O₃/β-In₀.₅Ga₁.₅O₃ on β-In₀.₂₅Ga₁.₇₅O₃(010)", "family": "junctions of β-Ga₂O₃'s alloys", "design": {"substrate": "beta-In0.25Ga1.75O3", "face": "010", "first": "beta-In0.25Ga1.75O3", "second": "beta-In0.5Ga1.5O3"}, "junction": "β-In₀.₂₅Ga₁.₇₅O₃/β-In₀.₅Ga₁.₅O₃ on β-In₀.₂₅Ga₁.₇₅O₃(010)", "structure": "β-gallia", "substrate": "β-In₀.₂₅Ga₁.₇₅O₃", "face": "(010)", "method": {"program": "dft", "version": "0.2.0 for most permittivities and relaxations of superlattices", "settings": "PAW at 520 eV. Each layer is relaxed in r²SCAN as a strained bulk crystal. Its band edges are those of a dielectric-dependent hybrid, which is PBE0 with its share of exact exchange set once to the inverse of the layer's electronic permittivity in r²SCAN. r²SCAN adds the shifts from a finer k-mesh and from spin–orbit coupling. The potentials at the atoms of an r²SCAN superlattice line up the two layers, whose middles are held while the interfaces relax, and the barriers are the mean of its two interfaces'."}, "check_against_measurements": {"summary": "The barrier for electrons was compared with 10 measured junctions of β-(Al,Ga)₂O₃ on β-Ga₂O₃ (Bhuiyan et al., 2020, 2021 and 2023; Wakabayashi et al., 2018), each a valence offset from photoemission plus measured gaps, with up to 52% Al, which was rounded to eighths. Its mean error was 0.07 eV in a value and 0.12 eV in a change between two junctions, but nine of the ten come from one laboratory and are uncertain by 0.15 to 0.2 eV, and four are on (100), which isn't offered here since its calculated value depends by up to 0.2 eV on where the alloy's cell is cut. The barrier for holes, on which the type of alignment rests, failed its check, and the face's effect, alloys with In or more Al, other substrates and the gaps are unchecked.", "properties": {"barrier for electrons": {"bar": "met", "least_change_taken_as_resolved": "0.2 eV"}}, "failed": {"barrier for holes": "an error in a change of 0.133 eV, against a bar of 0.06 and 0.125 for predicting no change"}}, "warnings": "An alloy is one small ordered cell, the interfaces are undoped, and the atoms don't vibrate. Whether a layer could be grown, or would relax its strain, separate or take another structure, is untested.", "definitions": "The barrier for electrons is the second layer's conduction edge less the first's, and that for holes is the first's valence edge less the second's. Of the four methods, the last is the result, and the only one that the check against measurements speaks of. The substrate only sets the lattice in the plane. Strain is positive under tension, against a lattice that in an alloy is interpolated linearly between calculated ones.", "barriers_from_the_first_layer_into_the_second_eV": {"r²SCAN": {"electrons": -0.213, "holes": -0.054}, "HSE06": {"electrons": -0.224, "holes": -0.062}, "dielectric-dependent hybrid": {"electrons": -0.231, "holes": -0.069}, "that hybrid with spin–orbit coupling": {"electrons": -0.231, "holes": -0.068}}, "calculated_alignment": "between straddling and staggered, as one barrier is under 0.1 eV", "layers": [{"material": "β-In₀.₂₅Ga₁.₇₅O₃", "is_an_ordered_model_of_an_alloy": true, "strains_along_the_cell_vectors_in_the_plane_percent": [0.0, 0.0], "principal_strains_in_the_plane_percent": [0.0, 0.0], "strain_along_the_growth_percent": 0.03, "mean_bonds_A": {"In–O": 2.141, "Ga–O": 2.011, "Ga–O in tetrahedra": 1.848}, "electronic_permittivity_r2scan": 3.82, "share_of_exact_exchange": 0.262, "orbitals_of_the_edges_r2scan": {"valence": {"O 2p": 0.984, "Ga 3d": 0.011}, "conduction": {"O 2s": 0.308, "O 2p": 0.015, "In 5s": 0.106, "Ga 4s": 0.559, "Ga 4p": 0.011}}, "gap_eV": {"r²SCAN": 2.782, "HSE06": 3.912, "dielectric-dependent hybrid": 4.746, "that hybrid with spin–orbit coupling": 4.747}, "structure_before_relaxing_A": {"symbols": ["O", "O", "O", "O", "O", "O", "O", "O", "O", "O", "O", "O", "In", "Ga", "Ga", "Ga", "Ga", "Ga", "Ga", "Ga"], "cell": [[5.861, 0.0, 0.0], [-2.865968, 12.101253, 0.0], [0.0, 0.0, 3.086]], "positions": [[0.171825, 1.996707, 0.0], [2.803931, 2.093517, 0.0], [0.084757, 6.002222, 0.0], [2.910275, 6.099032, 0.0], [0.191102, 10.007736, 0.0], [2.823207, 10.104546, 0.0], [4.343259, 0.048405, 1.543], [1.624086, 3.95711, 1.543], [4.256191, 4.05392, 1.543], [-1.261159, 8.047333, 1.543], [1.370947, 8.144143, 1.543], [-1.348227, 12.052848, 1.543], [3.046217, 4.114426, 0.0], [-0.051185, 7.986827, 0.0], [1.381799, 1.9362, 1.543], [1.613233, 10.165053, 1.543], [4.401558, 1.089113, 0.0], [-1.406526, 11.01214, 0.0], [0.026458, 4.961514, 1.543], [2.968574, 7.139739, 1.543]]}, "structure_after_relaxing_A": {"symbols": ["O", "O", "O", "O", "O", "O", "O", "O", "O", "O", "O", "O", "In", "Ga", "Ga", "Ga", "Ga", "Ga", "Ga", "Ga"], "cell": [[5.861, 0.0, 0.0], [-2.865968, 12.101253, 0.0], [0.0, 0.0, 3.086981]], "positions": [[0.136097, 1.854593, 0.0], [2.745886, 1.959608, 0.0], [0.1395, 6.067991, 0.0], [2.956919, 6.281229, 0.0], [0.186594, 10.015025, 0.0], [2.810455, 10.108569, 0.0], [4.326819, 0.004316, 1.54349], [1.513977, 3.885846, 1.54349], [4.414574, 4.054143, 1.54349], [-1.205242, 8.082825, 1.54349], [1.381438, 8.207431, 1.54349], [-1.386282, 11.984936, 1.54349], [3.024133, 4.14363, 0.0], [-0.011925, 8.022356, 0.0], [1.319384, 1.822645, 1.54349], [1.597009, 10.188692, 1.54349], [4.357974, 1.011979, 0.0], [-1.42324, 10.978329, 0.0], [0.061855, 5.051211, 1.54349], [3.004398, 7.287177, 1.54349]]}}, {"material": "β-In₀.₅Ga₁.₅O₃", "is_an_ordered_model_of_an_alloy": true, "strains_along_the_cell_vectors_in_the_plane_percent": [-0.9, -1.44], "principal_strains_in_the_plane_percent": [-1.78, -0.75], "strain_along_the_growth_percent": 1.05, "mean_bonds_A": {"In–O": 2.14, "Ga–O": 2.021, "Ga–O in tetrahedra": 1.845}, "electronic_permittivity_r2scan": 3.84, "share_of_exact_exchange": 0.261, "orbitals_of_the_edges_r2scan": {"valence": {"O 2p": 0.986, "Ga 3d": 0.011}, "conduction": {"O 2s": 0.299, "O 2p": 0.027, "In 5s": 0.188, "Ga 4s": 0.472, "Ga 4p": 0.01}}, "gap_eV": {"r²SCAN": 2.515, "HSE06": 3.626, "dielectric-dependent hybrid": 4.447, "that hybrid with spin–orbit coupling": 4.449}, "structure_before_relaxing_A": {"symbols": ["O", "O", "O", "O", "O", "O", "O", "O", "O", "O", "O", "O", "In", "In", "Ga", "Ga", "Ga", "Ga", "Ga", "Ga"], "cell": [[5.861, 0.0, 0.0], [-2.865968, 12.101253, 0.0], [0.0, 0.0, 3.157061]], "positions": [[0.171825, 1.996707, 0.0], [2.803931, 2.093517, 0.0], [0.084757, 6.002222, 0.0], [2.910275, 6.099032, 0.0], [0.191102, 10.007736, 0.0], [2.823207, 10.104546, 0.0], [4.343259, 0.048405, 1.578531], [1.624086, 3.95711, 1.578531], [4.256191, 4.05392, 1.578531], [-1.261159, 8.047333, 1.578531], [1.370947, 8.144143, 1.578531], [-1.348227, 12.052848, 1.578531], [3.046217, 4.114426, 0.0], [-0.051185, 7.986827, 0.0], [1.381799, 1.9362, 1.578531], [1.613233, 10.165053, 1.578531], [4.401558, 1.089113, 0.0], [-1.406526, 11.01214, 0.0], [0.026458, 4.961514, 1.578531], [2.968574, 7.139739, 1.578531]]}, "structure_after_relaxing_A": {"symbols": ["O", "O", "O", "O", "O", "O", "O", "O", "O", "O", "O", "O", "In", "In", "Ga", "Ga", "Ga", "Ga", "Ga", "Ga"], "cell": [[5.861, 0.0, 0.0], [-2.865968, 12.101253, 0.0], [0.0, 0.0, 3.165819]], "positions": [[0.157179, 1.880406, 0.0], [2.744326, 1.934625, 0.0], [0.096205, 5.866952, 0.0], [2.898828, 6.234301, 0.0], [0.250706, 10.166628, 0.0], [2.837853, 10.220847, 0.0], [4.370253, 0.085317, 1.58291], [1.527017, 3.825814, 1.58291], [4.34786, 3.974005, 1.58291], [-1.352827, 8.127248, 1.58291], [1.468015, 8.275439, 1.58291], [-1.375221, 12.015936, 1.58291], [2.999755, 4.091241, 0.0], [-0.004723, 8.010012, 0.0], [1.321105, 1.814634, 1.58291], [1.673927, 10.286619, 1.58291], [4.377933, 1.039498, 0.0], [-1.382901, 11.061755, 0.0], [0.0284, 4.899743, 1.58291], [2.966632, 7.20151, 1.58291]]}}], "superlattice": {"thicknesses_A": {"β-In₀.₂₅Ga₁.₇₅O₃": 10.8, "β-In₀.₅Ga₁.₅O₃": 11.1}, "atoms_held": [2, 5, 9, 12, 16, 19, 22, 25, 29, 32, 36, 39, 44, 47, 50, 53, 58, 61, 64, 67, 71, 74, 78, 81, 85, 88, 93, 96, 100, 103, 107, 110, 113, 116, 121, 124, 127, 130, 135, 138], "structure_before_relaxing_A": {"symbols": ["O", "O", "O", "O", "O", "O", "O", "O", "O", "O", "O", "O", "O", "O", "O", "O", "O", "O", "O", "O", "O", "O", "O", "O", "O", "O", "O", "O", "O", "O", "O", "O", "O", "O", "O", "O", "O", "O", "O", "O", "O", "O", "In", "In", "In", "In", "Ga", "Ga", "Ga", "Ga", "Ga", "Ga", "Ga", "Ga", "Ga", "Ga", "Ga", "Ga", "Ga", "Ga", "Ga", "Ga", "Ga", "Ga", "Ga", "Ga", "Ga", "Ga", "Ga", "Ga", "O", "O", "O", "O", "O", "O", "O", "O", "O", "O", "O", "O", "O", "O", "O", "O", "O", "O", "O", "O", "O", "O", "O", "O", "O", "O", "O", "O", "O", "O", "O", "O", "O", "O", "O", "O", "O", "O", "O", "O", "O", "O", "In", "In", "In", "In", "In", "In", "In", "Ga", "Ga", "Ga", "Ga", "Ga", "Ga", "Ga", "Ga", "Ga", "Ga", "Ga", "Ga", "Ga", "Ga", "Ga", "Ga", "Ga", "Ga", "Ga", "Ga", "Ga"], "cell": [[5.861, 0.0, 0.0], [-2.865968, 12.101253, 0.0], [0.0, 0.0, 21.8848]], "positions": [[0.136097, 1.854593, 0.0], [0.136097, 1.854593, 3.086981], [0.136097, 1.854593, 6.173962], [0.136097, 1.854593, 9.260943], [2.745886, 1.959608, 3.086981], [2.745886, 1.959608, 6.173962], [2.745886, 1.959608, 9.260943], [0.1395, 6.067991, 0.0], [0.1395, 6.067991, 3.086981], [0.1395, 6.067991, 6.173962], [0.1395, 6.067991, 9.260943], [2.956919, 6.281229, 3.086981], [2.956919, 6.281229, 6.173962], [2.956919, 6.281229, 9.260943], [0.186594, 10.015025, 0.0], [0.186594, 10.015025, 3.086981], [0.186594, 10.015025, 6.173962], [0.186594, 10.015025, 9.260943], [2.810455, 10.108569, 3.086981], [2.810455, 10.108569, 6.173962], [2.810455, 10.108569, 9.260943], [4.326819, 0.004316, 1.54349], [4.326819, 0.004316, 4.630471], [4.326819, 0.004316, 7.717452], [1.513977, 3.885846, 1.54349], [1.513977, 3.885846, 4.630471], [1.513977, 3.885846, 7.717452], [1.513977, 3.885846, 10.804433], [4.414574, 4.054143, 1.54349], [4.414574, 4.054143, 4.630471], [4.414574, 4.054143, 7.717452], [-1.205242, 8.082825, 1.54349], [-1.205242, 8.082825, 4.630471], [-1.205242, 8.082825, 7.717452], [-1.205242, 8.082825, 10.804433], [1.381438, 8.207431, 1.54349], [1.381438, 8.207431, 4.630471], [1.381438, 8.207431, 7.717452], [-1.386282, 11.984936, 1.54349], [-1.386282, 11.984936, 4.630471], [-1.386282, 11.984936, 7.717452], [-1.386282, 11.984936, 10.804433], [3.024133, 4.14363, 0.0], [3.024133, 4.14363, 3.086981], [3.024133, 4.14363, 6.173962], [3.024133, 4.14363, 9.260943], [-0.011925, 8.022356, 3.086981], [-0.011925, 8.022356, 6.173962], [-0.011925, 8.022356, 9.260943], [1.319384, 1.822645, 1.54349], [1.319384, 1.822645, 4.630471], [1.319384, 1.822645, 7.717452], [1.597009, 10.188692, 1.54349], [1.597009, 10.188692, 4.630471], [1.597009, 10.188692, 7.717452], [1.597009, 10.188692, 10.804433], [4.357974, 1.011979, 0.0], [4.357974, 1.011979, 3.086981], [4.357974, 1.011979, 6.173962], [4.357974, 1.011979, 9.260943], [-1.42324, 10.978329, 3.086981], [-1.42324, 10.978329, 6.173962], [-1.42324, 10.978329, 9.260943], [0.061855, 5.051211, 1.54349], [0.061855, 5.051211, 4.630471], [0.061855, 5.051211, 7.717452], [3.004398, 7.287177, 1.54349], [3.004398, 7.287177, 4.630471], [3.004398, 7.287177, 7.717452], [3.004398, 7.287177, 10.804433], [0.157179, 1.880406, 12.387343], [0.157179, 1.880406, 15.553162], [0.157179, 1.880406, 18.718981], [2.744326, 1.934625, 12.387343], [2.744326, 1.934625, 15.553162], [2.744326, 1.934625, 18.718981], [2.744326, 1.934625, -0.0], [0.096205, 5.866952, 12.387343], [0.096205, 5.866952, 15.553162], [0.096205, 5.866952, 18.718981], [2.898828, 6.234301, 12.387343], [2.898828, 6.234301, 15.553162], [2.898828, 6.234301, 18.718981], [2.898828, 6.234301, -0.0], [0.250706, 10.166628, 12.387343], [0.250706, 10.166628, 15.553162], [0.250706, 10.166628, 18.718981], [2.837853, 10.220847, 12.387343], [2.837853, 10.220847, 15.553162], [2.837853, 10.220847, 18.718981], [2.837853, 10.220847, -0.0], [4.370253, 0.085317, 10.804434], [4.370253, 0.085317, 13.970253], [4.370253, 0.085317, 17.136072], [4.370253, 0.085317, 20.301891], [1.527017, 3.825814, 13.970253], [1.527017, 3.825814, 17.136072], [1.527017, 3.825814, 20.301891], [4.34786, 3.974005, 10.804434], [4.34786, 3.974005, 13.970253], [4.34786, 3.974005, 17.136072], [4.34786, 3.974005, 20.301891], [-1.352827, 8.127248, 13.970253], [-1.352827, 8.127248, 17.136072], [-1.352827, 8.127248, 20.301891], [1.468015, 8.275439, 10.804434], [1.468015, 8.275439, 13.970253], [1.468015, 8.275439, 17.136072], [1.468015, 8.275439, 20.301891], [-1.375221, 12.015936, 13.970253], [-1.375221, 12.015936, 17.136072], [-1.375221, 12.015936, 20.301891], [2.999755, 4.091241, 12.387343], [2.999755, 4.091241, 15.553162], [2.999755, 4.091241, 18.718981], [-0.004723, 8.010012, 12.387343], [-0.004723, 8.010012, 15.553162], [-0.004723, 8.010012, 18.718981], [-0.004723, 8.010012, -0.0], [1.321105, 1.814634, 10.804434], [1.321105, 1.814634, 13.970253], [1.321105, 1.814634, 17.136072], [1.321105, 1.814634, 20.301891], [1.673927, 10.286619, 13.970253], [1.673927, 10.286619, 17.136072], [1.673927, 10.286619, 20.301891], [4.377933, 1.039498, 12.387343], [4.377933, 1.039498, 15.553162], [4.377933, 1.039498, 18.718981], [-1.382901, 11.061755, 12.387343], [-1.382901, 11.061755, 15.553162], [-1.382901, 11.061755, 18.718981], [-1.382901, 11.061755, -0.0], [0.0284, 4.899743, 10.804434], [0.0284, 4.899743, 13.970253], [0.0284, 4.899743, 17.136072], [0.0284, 4.899743, 20.301891], [2.966632, 7.20151, 13.970253], [2.966632, 7.20151, 17.136072], [2.966632, 7.20151, 20.301891]]}, "structure_after_relaxing_A": {"symbols": ["O", "O", "O", "O", "O", "O", "O", "O", "O", "O", "O", "O", "O", "O", "O", "O", "O", "O", "O", "O", "O", "O", "O", "O", "O", "O", "O", "O", "O", "O", "O", "O", "O", "O", "O", "O", "O", "O", "O", "O", "O", "O", "In", "In", "In", "In", "Ga", "Ga", "Ga", "Ga", "Ga", "Ga", "Ga", "Ga", "Ga", "Ga", "Ga", "Ga", "Ga", "Ga", "Ga", "Ga", "Ga", "Ga", "Ga", "Ga", "Ga", "Ga", "Ga", "Ga", "O", "O", "O", "O", "O", "O", "O", "O", "O", "O", "O", "O", "O", "O", "O", "O", "O", "O", "O", "O", "O", "O", "O", "O", "O", "O", "O", "O", "O", "O", "O", "O", "O", "O", "O", "O", "O", "O", "O", "O", "O", "O", "In", "In", "In", "In", "In", "In", "In", "Ga", "Ga", "Ga", "Ga", "Ga", "Ga", "Ga", "Ga", "Ga", "Ga", "Ga", "Ga", "Ga", "Ga", "Ga", "Ga", "Ga", "Ga", "Ga", "Ga", "Ga"], "cell": [[5.861, 0.0, 0.0], [-2.865968, 12.101253, 0.0], [0.0, 0.0, 21.8848]], "positions": [[0.151665, 1.869952, -0.033269], [0.140122, 1.869277, 3.084539], [0.136097, 1.854593, 6.173962], [0.145854, 1.866985, 9.273497], [2.746286, 1.947755, 3.098394], [2.745886, 1.959608, 6.173962], [2.749059, 1.948654, 9.259173], [0.124419, 5.888033, -0.055407], [0.124156, 6.046315, 3.062543], [0.1395, 6.067991, 6.173962], [0.125565, 6.047777, 9.293569], [2.927924, 6.238359, 3.115529], [2.956919, 6.281229, 6.173962], [2.929015, 6.238551, 9.244218], [0.242157, 10.151321, -0.022759], [0.197309, 10.032793, 3.091476], [0.186594, 10.015025, 6.173962], [0.195146, 10.035005, 9.257385], [2.811135, 10.148231, 3.092005], [2.810455, 10.108569, 6.173962], [2.810698, 10.160506, 9.266146], [4.350746, 0.044991, 1.531006], [4.326819, 0.004316, 4.630471], [4.331121, 0.017399, 7.722838], [1.522141, 3.853378, 1.539451], [1.513977, 3.885846, 4.630471], [1.513386, 3.88432, 7.717439], [1.522902, 3.855033, 10.820363], [4.387009, 4.008349, 1.529251], [4.414574, 4.054143, 4.630471], [4.417522, 4.05373, 7.718274], [-1.281825, 8.112733, 1.689466], [-1.205242, 8.082825, 4.630471], [-1.208124, 8.072336, 7.70012], [-1.277308, 8.108179, 10.668522], [1.420328, 8.236682, 1.633691], [1.381438, 8.207431, 4.630471], [1.384835, 8.208003, 7.717458], [-1.381823, 12.000484, 1.541684], [-1.386282, 11.984936, 4.630471], [-1.383564, 11.988427, 7.716271], [-1.379474, 12.001995, 10.821113], [3.004759, 4.119636, -0.022313], [3.022721, 4.11266, 3.091938], [3.024133, 4.14363, 6.173962], [3.024495, 4.111575, 9.262259], [-0.001553, 8.02968, 3.127525], [-0.011925, 8.022356, 6.173962], [-0.00431, 8.033935, 9.219393], [1.320746, 1.816925, 1.530514], [1.319384, 1.822645, 4.630471], [1.319981, 1.819856, 7.718704], [1.633381, 10.239838, 1.537283], [1.597009, 10.188692, 4.630471], [1.601533, 10.205924, 7.725349], [1.635992, 10.24097, 10.828373], [4.370127, 1.034456, -0.028756], [4.367015, 1.018502, 3.090949], [4.357974, 1.011979, 6.173962], [4.37034, 1.021704, 9.27102], [-1.410816, 10.986066, 3.08359], [-1.42324, 10.978329, 6.173962], [-1.409157, 10.996328, 9.271905], [0.048555, 4.972891, 1.548827], [0.061855, 5.051211, 4.630471], [0.063985, 5.052513, 7.72647], [2.985702, 7.247733, 1.584784], [3.004398, 7.287177, 4.630471], [3.003442, 7.274073, 7.719577], [2.985681, 7.248719, 10.778503], [0.152244, 1.86902, 12.400244], [0.157179, 1.880406, 15.553162], [0.154571, 1.884401, 18.71143], [2.745648, 1.948219, 12.384401], [2.744326, 1.934625, 15.553162], [2.743278, 1.933444, 18.714636], [2.744569, 1.945518, -0.018474], [0.12474, 5.886019, 12.4212], [0.096205, 5.866952, 15.553162], [0.099157, 5.871764, 18.706215], [2.938823, 6.280137, 12.368551], [2.898828, 6.234301, 15.553162], [2.90555, 6.239714, 18.721648], [2.941084, 6.274465, 0.001464], [0.240514, 10.151263, 12.389839], [0.250706, 10.166628, 15.553162], [0.252736, 10.163989, 18.707714], [2.835961, 10.173576, 12.391578], [2.837853, 10.220847, 15.553162], [2.840605, 10.2088, 18.709661], [2.83658, 10.167737, -0.02155], [4.350599, 0.046825, 10.832974], [4.36656, 0.073812, 13.974754], [4.370253, 0.085317, 17.136072], [4.368037, 0.070034, 20.28457], [1.530482, 3.826958, 13.970151], [1.527017, 3.825814, 17.136072], [1.531128, 3.827717, 20.287527], [4.384036, 4.015729, 10.831413], [4.346515, 3.975982, 13.971216], [4.34786, 3.974005, 17.136072], [4.351809, 3.969719, 20.285034], [-1.34721, 8.137277, 13.957813], [-1.352827, 8.127248, 17.136072], [-1.353823, 8.152254, 20.307005], [1.420936, 8.24189, 10.727963], [1.457287, 8.271916, 13.962079], [1.468015, 8.275439, 17.136072], [1.455725, 8.271208, 20.300777], [-1.377159, 12.014212, 13.970199], [-1.375221, 12.015936, 17.136072], [-1.379201, 12.010778, 20.285783], [3.003315, 4.123612, 12.388132], [2.999755, 4.091241, 15.553162], [2.998977, 4.095472, 18.711555], [-0.021128, 8.004043, 12.346758], [-0.004723, 8.010012, 15.553162], [-0.008433, 8.008178, 18.721196], [-0.021301, 8.004307, 0.022632], [1.322597, 1.819767, 10.833384], [1.322383, 1.817299, 13.973473], [1.321105, 1.814634, 17.136072], [1.325463, 1.814612, 20.284098], [1.667114, 10.271046, 13.97768], [1.673927, 10.286619, 17.136072], [1.667466, 10.269826, 20.283013], [4.369775, 1.033312, 12.39832], [4.377933, 1.039498, 15.553162], [4.377778, 1.040666, 18.713023], [-1.398004, 11.047662, 12.398659], [-1.382901, 11.061755, 15.553162], [-1.382814, 11.051976, 18.708829], [-1.398524, 11.042488, -0.031286], [0.048514, 4.97698, 10.812254], [0.029157, 4.897671, 13.978458], [0.0284, 4.899743, 17.136072], [0.030749, 4.895444, 20.277879], [2.966914, 7.215935, 13.970566], [2.966632, 7.20151, 17.136072], [2.966807, 7.221713, 20.296097]]}}, "run_times": ["r²SCAN relaxation of a strained layer in the DFT code, 2 runs (20 atoms): 73 s each on 16 vCPUs (AMD EPYC, Intel Xeon).", "r²SCAN bands and permittivity of a strained layer in the DFT code, 2 runs (20 atoms): 144 to 154 s each on 16 vCPUs (AMD EPYC, Intel Xeon).", "r²SCAN, HSE06, dielectric-dependent hybrid and spin–orbit levels of a strained layer in the DFT code, 2 runs (20 atoms): 77 to 131 s each on 16 vCPUs (AMD EPYC, Intel Xeon).", "r²SCAN relaxation of the superlattice (140 atoms): 157 s on 16 vCPUs (AMD EPYC)."]}